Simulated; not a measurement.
{"formula": "Fe2Pd6Al", "space_group": "Fmmm", "property": "magnetic ground state among collinear orders", "method": {"name": "r²SCAN", "program": "dft", "known_error": "On metals of V to Ni other than oxides and halides in our tests, it told rightly whether a magnet has a net moment or is an antiferromagnet in 82 of 96, made strong magnets' net moments 14% too large on average, and gave moments to 13 of 22 that have no magnetic order. Its competing phases and elements may have used any of our builds. Put on one zero, their energies agreed within 0.13 meV per atom in nine of ten, but about one magnetic run in fifty ended in another state."}, "notes": ["The moments are spins alone, and a site's is that within a sphere whose radius is about 0.4 of its atom's shortest bond.", "A label such as Pd1 counts that element's sites, in the structure's order.", "Moments that are too large can reverse the polarisation's sign, as they do in iron.", "r²SCAN puts the magnetic metals Cr, Fe and Co too low in energy beside many of their compounds, so one that has been made can seem unstable, most of all where that element is among its competing phases.", "In our tests r²SCAN made most magnetic metals' net moments too large, a few by over half. A weak moment can be several times too large, and even a large one may not be real."], "caution": "Some of these results are doubtful; see the notes after them.", "structure": {"cell": {"a": 4.142, "b": 10.018, "c": 12.446}, "sites": [["Fe", "8i", 0, 0, 0.3326], ["Pd", "8h", 0, 0.3483, 0], ["Pd", "16m", 0, 0.1527, 0.166], ["Al", "4a", 0, 0, 0]], "relaxed_in": "r²SCAN", "starting_structure": "a calculated one from the Alexandria database"}, "values": {"magnetic_order": "ferromagnetic", "kind_of_order_is_decided_in_this_method": true, "net_moment_μB_per_formula_unit": 7.91, "magnetisation_T": 0.71, "site_moments_μB": {"Fe": 3.43, "Pd1": 0.17, "Pd2": 0.22}, "spin_polarisation_at_fermi_level_percent": -45, "list_of_orders": [{"order": "parallel spins", "energy_meV_per_magnetic_atom": 0}, {"order": "spins opposed in none of the Fe–Fe pairs at 2.85 Å, none at 4.20 Å and all at 5.45 Å", "energy_meV_per_magnetic_atom": 1.5}, {"order": "spins opposed in none of the Fe–Fe pairs at 2.85 Å, all at 4.20 Å and none at 5.45 Å", "energy_meV_per_magnetic_atom": 11.4}, {"order": "spins opposed in none of the Fe–Fe pairs at 2.85 Å, all at 4.20 Å and all at 5.45 Å", "energy_meV_per_magnetic_atom": 28}, {"order": "spins opposed in all of the Fe–Fe pairs at 2.85 Å, none at 4.20 Å and all at 5.45 Å", "energy_meV_per_magnetic_atom": 29}]}, "ground_state": {"method": "r²SCAN", "program": "dft", "energy_above_hull_meV_per_atom": 20}, "notes_on_the_results": {"notes": ["By their coarse meshes of k-points, the list's energies can be several meV off.", "The polarisation is averaged over about 0.1 eV, and is negative since it favours the minority spin.", "This is the lowest state found from 19 collinear starts. The list's distances and energies, per Fe, are from rougher runs with fewer k-points, on one structure close to the final one. With the two compared states relaxed and with the full k-points, the best other state lies 8.5 meV per Fe higher. The list leaves out further states, from +49 up."]}}